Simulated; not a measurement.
{"formula": "SrAu3Ge", "space_group": "P4/nmm", "property": "plasma frequency and Fermi velocity", "method": {"name": "r²SCAN", "program": "The DFT code and BoltzTraP2 26.3.1", "known_error": "In our tests on 28 metals, its plasma frequencies missed the measured ones by 13% in the median and were mostly too high, most of all in the magnets Fe and FeSn, at 1.7 and 2.6 times the measured."}, "notes": ["BoltzTraP2 interpolated the bands from 612 irreducible k-points. The sums over the Fermi surface are at 300 K, without spin–orbit coupling. The plasma frequency is Drude's, unscreened. All electrons are taken to have one mean free path λ, which isn't calculated. Correlations that make electrons heavier are left out."], "structure": {"origin_choice": 2, "cell": {"a": 6.306, "c": 5.568}, "sites": [["Sr", "2a", 0.75, 0.25, 0], ["Au", "2c", 0.25, 0.25, 0.1756], ["Au", "4e", 0, 0, 0.5], ["Ge", "2c", 0.25, 0.25, 0.7309]], "relaxed_in": "r²SCAN", "starting_structure": "a measured one from the Crystallography Open Database"}, "values": {"plasma_frequency_eV": 5.11, "rms_fermi_velocity_1e5_m_per_s": 7.22, "resistivity_times_mean_free_path_1e-16_ohm_m2": 14.7, "lowest_plasma_frequency_eV": 4.77, "highest_plasma_frequency_eV": 5.74, "resistivity_times_mean_free_path_along_best_axis_1e-16_ohm_m2": 11.6, "resistivity_times_mean_free_path_along_worst_axis_1e-16_ohm_m2": 16.9}, "ground_state": {"method": "r²SCAN", "program": "dft", "energy_above_hull_meV_per_atom": 0, "magnetic_order": "none"}, "notes_on_the_results": {"notes": ["The plasma frequency is 4.77 eV in the ab plane and 5.74 along c, with a root mean square of 5.11.", "The resistivity times λ is 16.9 × 10⁻¹⁶ Ω m² in the ab plane and 11.6 along c, with a harmonic mean of 14.7."]}, "run_times": {"this_property": ["r²SCAN single point with band energies (10 atoms, 200 k-points, bands at 45 k-points): 18 s on 4 vCPUs (AMD EPYC).", "r²SCAN single point with band energies, 6 runs (10 atoms, 200 k-points): from 9 s (bands at 320 k-points) to 20 s (bands at 612 k-points) on 16 vCPUs (AMD EPYC), summing to 81 s.", "BoltzTraP2, band interpolation and Boltzmann transport, 4 runs (10 atoms, 4 bands): from 7 s (105 irreducible k-points) to 12 s (612 irreducible k-points) on 4 vCPUs (AMD EPYC), summing to 35 s.", "Together these used 25 vCPU-minutes."]}}